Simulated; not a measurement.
{"formula": "Mo2Ga2C", "space_group": "P6_3/mmc", "property": "dilute substitutional solute", "of": {"solute": "Ge"}, "method": {"name": "r²SCAN supercell, relaxed in a fixed cell and corrected for its strain", "program": "dft", "known_error": "In pure non-magnetic metals, plain r²SCAN missed 22 measured heats of solution by 0.13 eV on average and up to 0.5, 32 changes of volume by 0.6 Å³ and up to 3.8, with transition metals' the worst, and 18 bindings with a vacancy by 0.07 eV and up to 0.2, and all three heats at saturation were 0.3 to 0.7 eV too high; no compound was checked."}, "notes": ["One atom of Ge took the place of one of Ga or Mo or C in a supercell of 90 atoms that repeats every 9.1 Å, and the atoms were relaxed in the fixed cell. Each of three unlike sites was calculated."], "caution": "Some of these results are doubtful; see the notes after them.", "structure": {"cell": {"a": 3.048, "c": 17.96}, "sites": [["Mo", "4f", "1/3", "2/3", 0.0652], ["Ga", "4f", "1/3", "2/3", 0.6817], ["C", "2a", 0, 0, 0]], "relaxed_in": "r²SCAN", "starting_structure": "a calculated one from the Materials Cloud three-dimensional crystals database, as copied in the data set Massive Atomic Diversity"}, "values": {"replaces": "Ga", "heat_of_solution_from_its_element_eV": -0.11, "chemical_potential_of_the_replaced_atom_for_that_heat_from_its_element_eV": -0.18, "heat_of_solution_at_saturation_eV": 0.01, "change_of_volume_Å3_per_solute_atom": -3.2}, "ground_state": {"method": "r²SCAN", "program": "dft", "energy_above_hull_meV_per_atom": 22, "magnetic_order": "none"}, "notes_on_the_results": {"notes": ["Its heat of solution on Ga is −0.11 eV, counted from Ge (space group Fd-3m), so dissolving it gives off heat. By these energies the host lies above a mixture of other phases, and so can't grow in equilibrium. The conditions that those would set stand in for its growth, and of them the one that favours the solute most is taken, with a chemical potential, counted from the element at 0 K, of −0.18 eV for Ga, in equilibrium with solid MoGa₂ from Alexandria and solid Mo₃Ga from the Materials Project. The heat would be 2.91 eV on Mo and 3.91 eV on C, in the growth that favours each. So those differences needn't be site preferences. The Ge prefers the site of Ga to that of Mo by 3.06 eV where the host is grown poorest in Ga or C, and the site of Ga to that of Mo by 3.01 eV where it is poorest in Mo. At saturation the heat on Ga is 0.01 eV, with chemical potentials, counted from the elements at 0 K, of −0.10 eV for Ge and −0.16 eV for Ga, in equilibrium with solid MoGa₂ from Alexandria and solid MoGe₂ from the Materials Project. That heat depends on how stable solid MoGa₂ really is, for which only a predicted structure was used. With little or no cost even then, it may dissolve far beyond the dilute limit, or form a compound that isn't listed. The host lies 22 meV per atom above its competing phases of other formulas, and is taken as level with them for the chemical potentials, which is a convention: setting them by the host and some of those phases could move a heat by many times that much.", "With the Ge on Ga, relaxing moves the nearest atoms: 1 Ga by 0.01 Å inwards; 3 Mo by 0.04 Å inwards. The Ge ends 0.05 Å off the site, and as nearest neighbours has 1 Ga at 2.50 Å and 3 Mo at 2.65 Å. By the cell's stress and the host's bulk modulus, each atom of Ge would shrink the crystal by 3.2 Å³, or 22% of a mean atom's volume. This state has no moments, and no run started with one on the solute.", "On Mo the Ge would change the volume by +2.1 Å³, ends 1.30 Å off the site, and has 3 Ga at 2.48 to 2.59 Å, 1 C at 2.48 Å and 2 Mo at 2.65 Å. On C it would change the volume by +11.5 Å³, and has 6 Mo at 2.35 Å.", "No site between the atoms was calculated. Each cell was relaxed again after the Ge had been pushed 0.3 Å off its place, so that no symmetry could hold it. That lowered the cell's energy by 0.29 eV for the lone Ge on Mo, and the results above are for that form. A lower form may still have been missed. Zero-point motion and the entropy of vibrations are left out."]}, "run_times": {"this_property": ["Choice of a supercell: 2 s on 16 vCPUs (AMD EPYC).", "r²SCAN single point (10 atoms, 1,764 k-points): 27 s on 4 vCPUs (AMD EPYC).", "r²SCAN single point, 2 runs (10 atoms, 1,764 k-points): 32 s each on 4 vCPUs (AMD EPYC).", "r²SCAN single point, 7 runs (90 atoms): from 62 s (18 k-points, spin-polarised) to 3.7 min (196 k-points) on 16 vCPUs (AMD EPYC), summing to 16 min.", "r²SCAN single point (90 atoms, 196 k-points): 5.2 min on 32 vCPUs (AMD EPYC).", "r²SCAN relaxation in a fixed cell, 10 runs (90 atoms, 18 k-points): from 34 s (4 steps) to 3.2 min (7 steps) on 16 vCPUs (AMD EPYC), summing to 17 min.", "Together these used 12 vCPU-hours.", "Its runs, timed or not, include those on the perfect crystal, but not any shared ones behind its elements' energies and its competing phases."]}}